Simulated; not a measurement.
{"formula": "KCuPuSe3", "space_group": "Cmcm", "property": "orbital make-up of the electronic states", "method": {"name": "r²SCAN+rVV10, with Löwdin's projections of the states", "program": "our DFT code", "known_error": "In our tests on 61 crystals, our DFT code and VASP agreed within 0.05 eV on a centre and 1 point on a share nine times in ten, but another choice of orbitals often changes a share by 10 to 60% of itself, and typically moves a centre by 0.1 eV, or by 0.3 for an early metal's d and 0.7 for a metal's p."}, "notes": ["Our DFT code projects the states on free atoms' orbitals, made orthogonal by Löwdin's method, and our own script averages over energy, so counts and shares are approximate.", "A shell's centre is the mean energy of the middle 80% of its filled states, over all its element's atoms, and its marks are the means around their 10% and 90% points. Its count includes its share of the bonds, so a formally empty shell has one too.", "Energies are from the valence-band top, and states are counted down to −12 eV, or −17 for K 3p, Pu 6d and Se 4p. A shell may have gaps between its marks, so its centre is a mean and needn't be a level. Weight in a distant band can pull a mark far out, and the centre too.", "In reality the 5f states of Pu are much changed by spin–orbit coupling and by correlation, which are left out, so their figures are only a rough guide.", "The shares of the highest filled and the lowest empty state are means over any states that are degenerate with them. Those within 0.3 eV can differ, since a flatter band nearby can outweigh that state.", "The rest of the states lies in shells that aren't named, such as most elements' outer s, or in no orbital, as between the atoms. Most metals' empty p shells aren't projected on, so their neighbours' counts and shares take in part of that weight.", "The d shell of Pu is wide enough to take in part of the neighbours' states, so its weight in the filled states can be too high.", "These states are calculated without spin–orbit coupling, which would split Se 4p.", "The remaining notes are on the crystal's structure and ground state.", "A partly filled 5f shell has several states in r²SCAN, and a calculation can end in one that is up to 0.1 eV per atom above the lowest, with another gap and another ranking of the magnetic orders.", "r²SCAN puts the filled 5f levels of plutonium too high and the empty ones too low, so the real gap may be much wider than r²SCAN's.", "r²SCAN+rVV10 can choose the wrong magnetic order, or give one to a crystal that really has none."], "caution": "The crystal's structure or ground state is in some doubt; see the notes after the results.", "values": {"filled_shells": {"K 3p": {"electrons_per_atom": 6.0, "centre_eV": -13.73, "lower_mark_eV": -13.9, "upper_mark_eV": -13.4}, "Cu 3d": {"electrons_per_atom": 9.7, "centre_eV": -2.1, "lower_mark_eV": -3.3, "upper_mark_eV": -0.8}, "Pu 6d": {"electrons_per_atom": 2.5, "centre_eV": null, "lower_mark_eV": null, "upper_mark_eV": -1.2}, "Pu 5f": {"electrons_per_atom": 5.1, "centre_eV": -1.39, "lower_mark_eV": -2.4, "upper_mark_eV": -0.5}, "Se 4p": {"electrons_per_atom": 4.6, "centre_eV": -2.48, "lower_mark_eV": -4.1, "upper_mark_eV": -0.7}}, "shares_within_0.3_eV_of_the_valence_band_top_percent": {"Pu 5f": 58, "Se 4p": 25, "Cu 3d": 13, "Pu 6d": 2, "the rest": 2}, "shares_within_0.3_eV_of_the_conduction_band_bottom_percent": {"Pu 5f": 83, "Se 4p": 11, "Cu 3d": 3, "Pu 6d": 2, "the rest": 2}, "shares_of_the_highest_filled_state_percent": {"Pu 5f": 77, "Se 4p": 13, "Cu 3d": 9, "the rest": 1}, "shares_of_the_lowest_empty_state_percent": {"Pu 5f": 99, "the rest": 1}}, "structure": {"cell": {"a": 4.118, "b": 14.148, "c": 10.646}, "sites": [["K", "4c", 0, 0.2542, 0.25], ["Cu", "4c", 0, 0.534, 0.25], ["Pu", "4a", 0, 0, 0], ["Se", "4c", 0, 0.9345, 0.25], ["Se", "8f", 0, 0.3714, 0.562]], "relaxed_in": "r²SCAN+rVV10", "starting_structure": "a calculated one from the Open Quantum Materials Database"}, "ground_state": {"method": "r²SCAN+rVV10", "program": "our DFT code", "energy_above_hull_meV_per_atom": 0, "magnetic_order": "antiferromagnetic", "kind_of_order_is_decided_in_this_method": false}, "notes_on_the_results": {"notes": ["Part of Pu 6d lies far down, among the s bands, which pull its lower mark down to −12.6 eV, and can pull its centre too, which comes out at −4.44 eV, so neither is given as a value.", "The highest energy at which K 3p holds most of the states is −13.62 eV, and the next band begins 0.15 eV above that.", "The remaining notes are on the crystal's structure and ground state.", "The ground state's moments on plutonium are the spins alone, without the orbital moments that spin–orbit coupling brings. The real moments on plutonium, and their order, may be quite different, or they may vanish.", "The magnetic order is undecided, since the lowest states are too close to rank with confidence.", "The ground state's band edges weren't searched for again with spin–orbit coupling, so its gap with that may be too wide."]}, "run_times": {"this_property": ["Our DFT code, r²SCAN+rVV10 single point with density of states (24 atoms, 63 k-points, 336-point k-mesh for the density of states, spin-polarised): 7.8 min on 16 vCPUs (AMD EPYC)."]}}